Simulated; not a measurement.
{"step": "Ru(chd)(CO)3* → Ru(chd)(CO)2* + CO*", "covered_by": "CO*, 10 in the cell, or 5.9 a nm²", "abbreviations": {"chd": "1,3-cyclohexadiene, C6H8"}, "face": "Ru(10-15)", "about": "Part of a network of reactions for the thermal atomic layer deposition of Ru on itself. The slab was cut from the crystal at rev-vdW-DF2's lattice (a = 2.711, c = 4.276 Å), and is 7.2 Å thick, with its lowest 50% of atoms held. It has narrow (0001) terraces, between steps of both close-packed sorts. In rev-vdW-DF2's tests of this slab with Cl, CO and an adatom, a finer k-mesh than the energies' moved an energy of adsorption by up to 0.01 eV (0.6%), a wider cell (where the site was the same) by 0.01 eV (0.6%), and more held layers by 0.13 eV (7.0%), where the percentages are of those energies' mean size.", "method": "Plane-wave PAW DFT in our DFT code. rev-vdW-DF2 made the structures and vibrations, from starts that learned potentials proposed, and r²SCAN+rVV10, optB88-vdW and RPBE are single points on those structures. optB88-vdW is close kin to rev-vdW-DF2, so their agreement shows little. RPBE has no dispersion, so it binds large fragments too weakly, to the slab and to each other. A star marks what is adsorbed. Energies are electronic, with no zero-point energy unless they say so. PET-MAD ran with D3 dispersion. The slab is Ru100, with its lowest 50 atoms held, in a cell of 1.69 nm² by 25 Å, with a dipole correction. Its k-mesh is 2×2 shifted for structures and 2×2 shifted for energies, which are extrapolated from a Gaussian smearing of 0.2 eV. Each energy had a search for lower electronic states. rev-vdW-DF2's also tested for a magnet, and the other methods have spin only where it found one. In a bond or a structure the slab's atoms are marked (s) and the layer's (l), and z is from the slab's highest atom under the layer alone. Atoms count as bonded within 1.22 times the sum of their covalent radii plus 0.1 Å, and hollows of different stacking aren't told apart. Wavenumbers are with the slab held still, so by the reduced mass the stretch of a bond to one of its atoms is too low, by up to about half where that atom is much the lighter. The layer is held still too, so the stretch of a heavy atom's bond to one of its light atoms can be several times too low. The layer's copies are spectators, and whatever the equation names is added to them. Every structure has that same count, which stay whole on the slab but are arranged anew, and its energy is taken against the layer alone, as its own search arranged it, which needn't be the lowest way. What is added can squeeze the spectators into the rest of a small cell, which can cost more than on a wide face at this coverage. Only a metal atom that is added, bare or in a complex, may bond to spectators, and not if one of its ligands is their like. Any other bond to one counts as another species, and so as another step. Whether such a layer would form, or last at a process's temperature, isn't tested here. Each reactant and product is at its lowest found, in a cell of its own with the whole layer. But Ru(chd)(CO)3* was sought by landing the free molecule, so a lower form may lie behind a barrier. A path may pass through such a form, and the values still count from the given one.", "the_layer_alone_in_rev-vdW-DF2": {"copies_by_their_bonds": {"C to 2 Ru": 10}}, "search": "The learned potential PET-MAD began 18 scans and 40 guesses with the bonds half made, tried tops in 80 further arrangements of the spectators, and refined the lowest. A further search put DFT's top on the clean face among the spectators. DFT tried only the lowest few paths, and a lower one may exist. Moves between sites, of the spectators too, are taken to be faster than the step.", "known_errors": ["Against 15 barriers of small molecules on Ru, Rh, Ir and NiAl, derived from measurements (three are those of functionals that match molecular beams, one of them RPBE), the mean absolute error was 0.41 eV (46% of the mean size) in rev-vdW-DF2, 0.50 (55%) in r²SCAN+rVV10, 0.35 (39%) in optB88-vdW and 0.16 (18%) in RPBE. On average rev-vdW-DF2 put the 7 from the gas 0.56 eV (77%) too low, the 5 splittings on the surface 0.29 eV (31%) too low and the 3 recombinations 0.28 eV (22%) too high. In rev-vdW-DF2, 29 differences between them of over 0.2 eV (0.87 on average) were 58% off, and 86% had the right sign. So rev-vdW-DF2 missed our pass mark (0.2 eV and 25%, with differences under 50% off and 85% right in sign). RPBE met it. Trends between faces are barely tested. No measured case had a halogen, a precursor or a large ligand, or was on Mo or a silicide.", "In all 26 whole reactions that were checked against tabulated enthalpies (of metal halides, carbonyls and RuO₄), all four methods put the way from the gaseous precursor to the film too far uphill, by a mean 1.6 to 1.9 eV a molecule (47% to 57% of the mean size). Their spread doesn't show this error, and how it's shared among the steps is unknown.", "That check is of clean faces. Among spectators only two values were checked, water's binding among O on Ru and CO's barrier to burning among O on Rh (with 0.44 of a layer, against the measured 0.5), and the mean absolute error was 0.18 eV (20% of the mean size) in rev-vdW-DF2, 0.33 (37%) in r²SCAN+rVV10, 0.18 (21%) in optB88-vdW and 0.27 (30%) in RPBE. These are too few for a pass.", "A lower arrangement may exist. A fragment that is no step's reactant has seldom had such a start.", "Of 161 random states and tops on covered faces, a search twice as long from another seed found one lower by over 0.1 eV for 29 (18%), by 1.12 eV at most, and only a higher one for 25. It found one for 1 of the 2 that had none.", "In 14 random cases with no spin in the narrower cells, VASP's r²SCAN+rVV10 gave the saddles' heights over their two ends within 0.008 eV of this program's on average (1.0% of their mean size), and 0.04 eV at worst."], "outcome": "The top is a saddle that was converged on DFT's forces, with a negative curvature along its mode. DFT relaxations from its two sides gave the structures before and after it. Those could stop at 0.05 eV/Å, so either may be a shelf and no true minimum.", "top_above_the_reactants_eV": {"covered": {"rev-vdW-DF2": 0.12, "r²SCAN+rVV10": 0.12, "optB88-vdW": 0.15, "RPBE": 0.16, "range": "0.04 eV, 29% of their mean size (0.03 eV without RPBE)"}}, "top_above_the_free_molecule_eV": {"covered": {"rev-vdW-DF2": -3.77, "r²SCAN+rVV10": -4.29, "optB88-vdW": -3.63, "RPBE": -0.35, "range": "3.94 eV, 131% of their mean size (0.66 eV without RPBE)", "signs": "agree"}}, "rates": {"about": "By transition-state theory, at kT/h over the highest in free energy of the top and the two sides, with no tunnelling, diffusion or count of equivalent paths. Where two fragments meet, a constant is per site, and is to be multiplied by both coverages. The adsorbate's atoms vibrate harmonically on a rigid slab, with imaginary modes and those under 50 cm⁻¹ raised to that, which understates the entropy of what is loosely bound. They leave out the layer's own vibrations and the entropy of its arrangements. The products apart have no energy here, so no rise to them is counted.", "°C": [200, 300, 400], "forward": {"rev-vdW-DF2_zero_point_change_to_the_top_eV": -0.03, "rev-vdW-DF2_prefactor_over_the_top_at_300_°C_per_s": "6.7e+12", "log10_rate_constant_per_s": {"rev-vdW-DF2": [11.8, 12.0, 12.2], "r²SCAN+rVV10": [11.8, 12.0, 12.2], "optB88-vdW": [11.5, 11.8, 12.0], "RPBE": [11.4, 11.7, 11.9], "range": [0.4, 0.3, 0.3], "range_without_RPBE": [0.3, 0.2, 0.2]}}, "from_the_gas": {"about": "Of an ideal gas that is trapped at every collision, and then either leaves or takes this step, on 15 sites a nm². It assumes a free way to where the path begins, which may be a ready hole in the layer, so the real chance may be orders of magnitude lower.", "collisions_per_site_and_s_at_10_Pa": [5000.0, 4500.0, 4200.0], "log10_chance_per_collision_if_the_way_in_is_free": {"rev-vdW-DF2": [0.0, 0.0, 0.0], "r²SCAN+rVV10": [0.0, 0.0, 0.0], "optB88-vdW": [0.0, 0.0, 0.0], "RPBE": [-4.4, -5.0, -5.4], "range": [4.4, 5.0, 5.4], "range_without_RPBE": [0.0, 0.0, 0.0]}}}, "in_rev-vdW-DF2": {"apart": {"Ru(chd)(CO)3*": "Ru to 3 Ru; C to 2 Ru (×3); O to 2 Ru; O to 1 Ru"}, "along_the_path": {"before": {"eV_against_the_top_on_the_structures_mesh": -0.13, "parting_Ru1–C20_Å": 2.08, "bonded": "Ru to 3 Ru; C to 2 Ru (×2); O to 2 Ru; C to 1 Ru; O to 1 Ru"}, "top": {"eV_against_the_top_on_the_structures_mesh": 0.0, "parting_Ru1–C20_Å": 2.73, "bonded": "Ru to 3 Ru; C to 2 Ru (×3); O to 2 Ru; O to 1 Ru"}, "after": {"eV_against_the_top_on_the_structures_mesh": -0.26, "parting_Ru1–C20_Å": 3.43, "bonded": "Ru to 4 Ru; C to 2 Ru (×2); O to 2 Ru; C to 4 Ru; O to 1 Ru"}}, "at_the_top": {"bonds_to_the_slab_Å": {"Ru1–Ru(s)": [2.67, 2.87, 2.9], "C16–Ru(s)": [2.04, 2.09], "O17–Ru(s)": [2.25, 2.25], "C18–Ru(s)": [2.1, 2.38], "C20–Ru(s)": [2.03, 2.05], "O21–Ru(s)": [2.34]}, "own_bonds_Å": {"Ru1–C2": 2.23, "Ru1–C4": 2.16, "C2–C4": 1.43, "Ru1–C6": 2.23, "C4–C6": 1.43, "C6–C8": 1.51, "C8–C11": 1.53, "Ru1–C14": 2.35, "C2–C14": 1.41, "C11–C14": 1.5, "Ru1–C16": 2.01, "C16–O17": 1.3, "Ru1–C18": 2.07, "C18–O19": 1.18, "C20–O21": 1.24}, "bader_charge_e": -0.98, "bader_charges_e": {"Ru1": 0.56, "C2": -0.09, "C4": -0.09, "C6": -0.07, "C8": 0.06, "C11": 0.06, "C14": -0.09, "C16": 0.28, "O17": -1.06, "C18": 0.68, "O19": -1.05, "C20": 0.49, "O21": -1.09}, "work_function_eV": {"the_layer_alone": 6.59, "with_it": 5.89}, "wavenumbers_cm-1": "84i 67 68 82 106 128 129 167 205 211 220 233 266 270 273 311 318 351 354 361 394 418 426 438 462 532 547 578 593 769 809 839 852 884 902 940 983 997 1012 1052 1117 1128 1169 1206 1210 1266 1305 1329 1399 1408 1415 1440 1448 1456 1773 2916 2927 2990 3021 3063 3092 3101 3107", "to_the_nearest_spectators_Å": ["H3–C(l) 2.61", "H5–C(l) 2.63", "H3–O(l) 2.68"], "structure_Å": "Ru1 0.00 0.00 1.16; C2 -1.42 -1.06 2.52; H3 -2.12 -1.79 2.10; C4 -1.67 0.34 2.48; H5 -2.60 0.75 2.08; C6 -0.60 1.15 2.97; H7 -0.69 2.23 2.80; C8 0.13 0.74 4.22; H9 1.03 1.36 4.36; H10 -0.54 0.97 5.07; C11 0.49 -0.75 4.18; H12 1.58 -0.89 4.15; H13 0.15 -1.27 5.09; C14 -0.15 -1.44 3.01; H15 0.17 -2.47 2.83; C16 -0.63 1.67 0.23; O17 -1.37 2.70 0.51; C18 1.96 0.44 1.66; O19 2.57 0.83 2.59; C20 1.25 -2.24 0.22; O21 0.85 -3.22 0.84; Ru(s) -0.63 0.72 -1.58; Ru(s) 2.52 -0.66 -0.05; Ru(s) 1.41 1.82 -0.20; Ru(s) -1.98 3.09 -1.62; Ru(s) 0.14 4.24 -0.13; Ru(s) 0.62 -1.64 -1.62; Ru(s) -0.61 -3.92 -0.85; C(l) -4.38 -2.88 1.37; C(l) -5.02 -0.13 1.54; O(l) -1.75 -4.41 2.54"}}, "notes": ["Ru(chd)(CO)3* is bound differently on the clean face (Ru to 3 Ru; C to 1 Ru (×2); C to 2 Ru (×2); O to 1 Ru (×2)), so the two faces' values are of unlike states."], "doubts": ["The barrier to getting through the layer from the gas has no estimate here, and may be what limits this step.", "Some of these results are doubtful; see the notes after them."], "notes_on_the_results": {"doubts": ["In rev-vdW-DF2 1 of 5 starts of Ru(chd)(CO)3* on the clean face didn't stay as they were. The lowest of those became Ru(chd)(CO)2* + CO*, 0.67 eV below the given state, which may be short-lived.", "On PET-MAD 11 of 64 starts of Ru(chd)(CO)3* on the clean face broke up, so it may split as it lands. Its state is only the lowest that stayed whole."]}, "run_times": ["a search for a fragment's layers with the learned potential PET-MAD (170 atoms): 7,143 s on 16 vCPUs (AMD EPYC).", "anneals by molecular dynamics, and relaxations with a learned potential, and not DFT (120 atoms): 60 s on one shared H100.", "relaxations with a learned potential, and not DFT (120 atoms): 2 s on one shared H100.", "rev-vdW-DF2 relaxation of a slab in our DFT code, 4 runs (120 atoms): 551 to 918 s each on 16 vCPUs (AMD EPYC, Intel Xeon).", "rev-vdW-DF2 single point on a slab in our DFT code, with a search for lower electronic states, 3 runs (120 to 141 atoms): 83 to 1,564 s each on 16 vCPUs (AMD EPYC, Intel Xeon).", "a search for a fragment's poses with the learned potential PET-MAD (121 atoms): 1,047 s on 16 vCPUs (AMD EPYC).", "a search for a step's saddles with the learned potential PET-MAD, 3 runs (121 to 141 atoms): 1,523 to 2,638 s each on 16 vCPUs (AMD EPYC, Intel Xeon).", "a search for a fragment's poses among spectators with the learned potential PET-MAD (141 atoms): 1,941 s on 16 vCPUs (Intel Xeon).", "rev-vdW-DF2 search for a saddle and its ends in our DFT code, with the learned potential PET-MAD choosing the steps, 3 runs (141 atoms): 727 to 2,791 s each on 16 vCPUs (AMD EPYC, Intel Xeon).", "r²SCAN+rVV10 single point on a slab in our DFT code, with a search for lower electronic states, 2 runs (120 to 141 atoms): 443 to 1,995 s each on 16 vCPUs (Intel Xeon).", "optB88-vdW single point on a slab in our DFT code, with a search for lower electronic states, 2 runs (120 to 141 atoms): 85 to 231 s each on 16 vCPUs (AMD EPYC, Intel Xeon).", "RPBE single point on a slab in our DFT code, with a search for lower electronic states, 2 runs (120 to 141 atoms): 59 to 76 s each on 16 vCPUs (AMD EPYC).", "rev-vdW-DF2 force constants of an adsorbate by finite differences in our DFT code, 4 runs (141 atoms): 1,629 to 2,831 s each on 16 vCPUs (AMD EPYC, Intel Xeon)."]}